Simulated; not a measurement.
{"formula": "Sc4PdZn2Ga", "space_group": "R-3m", "property": "optical response and colour of a metal", "method": {"name": "r²SCAN", "program": "dft", "known_error": "In our tests on 21 metals, its reflectance near 633 nm missed the measured one by 4 percentage points in the median, but by 19 to 28 in copper, TiN and AuAl₂, and in an earlier test by 38 in VN."}, "notes": ["The spectrum is that of independent particles, without local fields or spin–orbit coupling. The free electrons' damping isn't calculated, but taken as 0.1 eV. The transitions between bands are smeared by 0.1 eV, and their lifetimes, which would smooth peaks and dips, are left out.", "A reflectance is a flat surface's at normal incidence, and the colour is that of its mirror reflection in daylight. They and ε are means over polarisations. The film is free-standing and has that mean ε, and the sunlight is AM1.5G. The sphere is far smaller than the wavelength, and a value for a range is a mean over photon energy. The dip is the lowest clear local minimum from 390 to 750 nm, and its place is only rough.", "The lowest plasmon is taken as the first energy at which ε₁ rises through zero with an ε₂ under 2, or under 5 if that zero is sharp. The strongest peak of energy loss can lie far higher. Over 8 eV ε₁ often grazes zero, so the plasmon can be many eV wide, and another zero could have counted. Its energy hasn't been tested against measurement."], "values": {"unscreened_plasma_energy_of_free_electrons_eV": 3.85, "polarisation_of_plasmon_and_onset": "none, as they are those of the mean ε", "lowest_plasmon_eV": 13.63, "interband_onset_eV": null, "reflectance_percent": {"450 nm": 43, "550 nm": 44, "633 nm": 48, "650 nm": 47}, "permittivity_at_633_nm": {"ε1": 1.1, "ε2": 15}, "dip_in_reflectance": {"wavelength_nm": 480, "reflectance_percent": 41}, "interband_ε2": {"0.5 eV": 73, "0.75 eV": 27, "1 eV": 16, "1.25 eV": 14, "1.5 eV": 14, "2 eV": 15, "3 eV": 13, "5 eV": 9.8}, "colour_CIELAB": {"L*": 73, "a*": 3, "b*": 2, "C*": 4}, "sunlight_absorbed_by_an_opaque_piece_percent": 47, "daylight_through_a_10_nm_film_percent": 34, "width_of_hyperbolic_range_eV": 0.0, "absorption_of_a_small_sphere_in_water_um2_per_um3": {"400 to 700 nm": 17, "700 to 1350 nm": 8.7}, "mean_interband_ε2_from_800_to_2500_nm": 24}, "structure": {"cell": {"a": 4.701, "c": 22.991}, "sites": [["Sc", "6c", 0, 0, 0.124], ["Sc", "6c", 0, 0, 0.3741], ["Pd", "3a", 0, 0, 0], ["Zn", "6c", 0, 0, 0.25], ["Ga", "3b", 0, 0, 0.5]], "relaxed_in": "r²SCAN", "starting_structure": "a calculated one from the Alexandria database"}, "ground_state": {"method": "r²SCAN", "program": "dft", "energy_above_hull_meV_per_atom": 5, "magnetic_order": "none"}, "notes_on_the_results": {"notes": ["The free electrons' plasma energy is 3.85 eV (3.9 across c and 3.8 along c). The mean ε₁ first rises through zero at 1.54 eV, but with an ε₂ of 15 that is too damped to count as a plasmon. The lowest zero that is sharp, or has little loss, is the plasmon at 13.63 eV.", "Up to 8 eV, the mean ε₂ of the transitions between bands has a local peak of 11 at 4.2 eV. It is already over 1 at 0.3 eV, the lowest energy that is looked at, so no onset is given. A clear window, in which it stays under 1 just above the plasmon, is looked for only where the plasmon lies under 5 eV.", "The absorption of a small sphere of it in water has no strong, clear peak between 0.5 and 5 eV, but rises to 50 μm² per μm³ by 5 eV. The sphere's plasmon needs ε₁ near −3.5 and a small ε₂.", "From 3.10 eV to 3.41 eV, ε₁ is negative for one polarisation and positive for another, and that is the widest of several such stretches. But to count as hyperbolic it has to be larger in size than ε₂ in both, and no such range is 0.05 eV wide. Within that stretch it comes nearest at 3.15 eV, where ε is −0.59 + 12i across c and 0.50 + 11i along c."]}, "run_times": {"this_property": ["r²SCAN single point with independent-particle optics (8 atoms, 500 k-points, 69 empty bands, k·p interpolation between the k-points): 28 min on 4 vCPUs (AMD EPYC)."]}}